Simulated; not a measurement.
{"formula": "LaRhCuAl5", "space_group": "Imm2", "property": "Bader charges", "method": {"name": "r²SCAN, with Bader's analysis of the density", "program": "our DFT code", "known_error": "In our tests on over 100 crystals, our DFT code's and VASP's mean charges of an element differed by 0.01 e in the median, and by about 0.3 e at most, in perchlorates, where our DFT code's match a calculation with all the electrons."}, "notes": ["Sites are numbered by element in the order of the structure's list, and are given only where an element's atoms differ by 0.05 e or more.", "A Bader charge is not an oxidation state: in a salt it's usually smaller, and in an alloy it also counts how the atoms share the space.", "Our own script averages the atoms' charges, and gives any maximum of the density on a bond between two like atoms of a non-metal or metalloid to those atoms.", "Electrons between the atoms, as in an electride, count as an atom's unless the density has a maximum there."], "values": {"mean_charges_e": {"La": 1.47, "Rh": -4.13, "Cu": -2.79, "Al": 1.09}, "charges_of_unlike_sites_e": {"Al1": 1.19, "Al2": 1.22, "Al3": 0.91}, "mean_basin_volumes_Å3": {"La": 22.8, "Rh": 34.8, "Cu": 26.4, "Al": 11.9}}, "structure": {"cell": {"a": 4.067, "b": 7.17, "c": 9.832}, "sites": [["La", "2a", 0, 0, 0], ["Rh", "2b", 0, 0.5, 0.2287], ["Cu", "2b", 0, 0.5, 0.7496], ["Al", "2b", 0, 0.5, 0.9885], ["Al", "4d", 0, 0.1866, 0.6503], ["Al", "4d", 0, 0.1897, 0.3398]], "relaxed_in": "r²SCAN", "starting_structure": "a calculated one from the Open Quantum Materials Database"}, "ground_state": {"method": "r²SCAN", "program": "our DFT code", "energy_above_hull_meV_per_atom": 10, "magnetic_order": "none"}, "run_times": {"this_property": ["Our DFT code, r²SCAN single point with Bader charges (8 atoms, 640 k-points): 44 s on 4 vCPUs (AMD EPYC)."]}}